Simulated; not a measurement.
{"formula": "Au2GeBi2", "space_group": "P-1", "property": "band gap", "method": {"name": "HSE06, without phonons or spin–orbit coupling, but for the values that name the coupling", "program": "dft", "known_error": "In our tests HSE06 closed several narrow gaps, of up to 0.3 eV, and an optical one of 0.75 eV. A zero can also be false where the real crystal has a lower symmetry."}, "structure": {"cell": {"a": 4.241, "b": 6.841, "c": 9.344, "alpha": 80.66, "beta": 73.48, "gamma": 71.18}, "sites": [["Au", "2i", 0.1624, 0.2733, 0.0283], ["Au", "2i", 0.2486, 0.1087, 0.6207], ["Ge", "2i", 0.2927, 0.9453, 0.8811], ["Bi", "2i", 0.2165, 0.6974, 0.5762], ["Bi", "2i", 0.278, 0.5762, 0.1986]], "relaxed_in": "r²SCAN", "starting_structure": "a calculated one from the Alexandria database"}, "values": {"band_gap_eV": 0.0, "band_gap_with_spin_orbit_eV": 0.0}, "ground_state": {"method": "r²SCAN", "program": "dft", "energy_above_hull_meV_per_atom": 101, "band_gap_eV": 0.0, "band_gap_with_spin_orbit_eV": 0.0, "magnetic_order": "none"}, "notes_on_the_results": {"notes": ["When HSE06 is made self-consistent with spin–orbit coupling, there is still no gap."]}, "run_times": {"this_property": ["HSE06 single point with band energies (10 atoms, 72 k-points, bands at 14 k-points): 59 s on 16 vCPUs (Intel Xeon).", "r²SCAN+SOC single point with band energies (10 atoms, 112 k-points, with a search for the band edges over many further k-points): 55 s on 16 vCPUs (Intel Xeon).", "HSE06+SOC single point with band energies (10 atoms, 72 k-points, bands at 5 k-points): 8.1 min on 32 vCPUs (Intel Xeon).", "Together these used 4.8 vCPU-hours."]}}